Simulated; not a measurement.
{"formula": "MgFeRhO4", "space_group": "P4_122", "property": "orbital make-up of the electronic states", "method": {"name": "r²SCAN+U (U = 2.5 eV on Fe), with Löwdin's projections of the states", "program": "our DFT code", "known_error": "In our tests on eleven compounds of Cr to Ni, VASP's U, which acts on other orbitals than our DFT code's, gave the d states 1 to 9 points more of the valence edge, in one made the lowest empty state another band's, and moved the d states' centre up by up to 0.4 eV and the anion's p down by up to 0.6 in the five where those were compared, while another choice of orbitals often changes a share by 10 to 60% of itself."}, "notes": ["Our DFT code projects the states on free atoms' orbitals, made orthogonal by Löwdin's method, and our own script averages over energy, so counts and shares are approximate.", "A shell's centre is the mean energy of the middle 80% of its filled states, over all its element's atoms, and its marks are the means around their 10% and 90% points. Its count includes its share of the bonds, so a formally empty shell has one too.", "What a shell has below the lowest energy that is counted, as in the 2s bands of N, O and F, is left out, so its count can be short.", "Energies are from the valence-band top, and states are counted down to −12 eV. A shell may have gaps between its marks, so its centre is a mean and needn't be a level. Weight in a distant band can pull a mark far out, and the centre too.", "The U lowers the filled states of the shell that it acts on and raises the empty ones, so these figures depend on its size.", "The shares of the highest filled and the lowest empty state are means over any states that are degenerate with them. Those within 0.3 eV can differ, since a flatter band nearby can outweigh that state.", "The rest of the states lies in shells that aren't named, such as most elements' outer s, or in no orbital, as between the atoms. Most metals' empty p shells aren't projected on, so their neighbours' counts and shares take in part of that weight.", "The remaining notes are on the crystal's structure and ground state.", "In our tests on oxides, the gap in r²SCAN with a U missed measured ones by 0.5 eV on average, and was about as often too wide as too narrow.", "r²SCAN+U can choose the wrong magnetic order, or give one to a crystal that really has none."], "values": {"filled_shells": {"Fe 3d": {"electrons_per_atom": 5.6, "centre_eV": -6.73, "lower_mark_eV": -8.0, "upper_mark_eV": -2.9}, "Rh 4d": {"electrons_per_atom": 7.3, "centre_eV": -2.28, "lower_mark_eV": -6.1, "upper_mark_eV": -0.3}, "O 2p": {"electrons_per_atom": 5.2, "centre_eV": -4.22, "lower_mark_eV": -6.5, "upper_mark_eV": -1.7}}, "shares_within_0.3_eV_of_the_valence_band_top_percent": {"Rh 4d": 69, "O 2p": 27, "Fe 3d": 1, "the rest": 2}, "shares_within_0.3_eV_of_the_conduction_band_bottom_percent": {"Fe 3d": 85, "O 2p": 7, "Rh 4d": 6, "the rest": 2}, "shares_of_the_highest_filled_state_percent": {"Rh 4d": 68, "O 2p": 30, "Fe 3d": 1, "the rest": 1}, "shares_of_the_lowest_empty_state_percent": {"Fe 3d": 88, "O 2p": 5, "Rh 4d": 5, "the rest": 2}}, "structure": {"cell": {"a": 5.995, "c": 8.524}, "sites": [["Mg", "4c", 0.2539, 0.2539, 0.375], ["Fe", "4a", 0, 0.2465, 0], ["Rh", "4b", 0.5, 0.2437, 0], ["O", "8d", 0.0126, 0.2464, 0.7612], ["O", "8d", 0.249, 0.4767, 0.99]], "relaxed_in": "r²SCAN+U (U = 2.5 eV on Fe)", "starting_structure": "a calculated one from the Open Quantum Materials Database"}, "ground_state": {"method": "r²SCAN+U", "program": "our DFT code", "energy_above_hull_meV_per_atom": 6, "magnetic_order": "antiferromagnetic"}, "run_times": {"this_property": ["Our DFT code, r²SCAN+U single point with density of states (56 atoms, 3×3×3 k-mesh, 7×7×7 k-mesh for the density of states, spin-polarised): 5.0 min on 16 vCPUs (AMD EPYC)."]}}